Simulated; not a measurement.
{"formula": "Ca2BiF", "space_group": "P2_1/c", "property": "core-level binding energy in X-ray photoemission", "of": {"line": "Bi 4f7/2"}, "method": {"name": "HSE06 without the valence electrons' spin–orbit coupling, with a core electron taken out of one atom in a supercell of 32 atoms, and the valence electrons relaxed (ΔSCF)", "program": "dft", "known_error": "In our tests without moments, this calculation in HSE06 put 15 measured lines of elements past Ti too low by 0.4 to 2.8 eV, so only differences between one element's crystals should be set against measurements."}, "notes": ["The hole leaves the supercell charged. The DFT code adds 0.28 eV for its periodic images, with the electrons' permittivity of 7.2 to 8.1 that it gives in r²SCAN.", "Counted from the valence band's top, an energy tells as much of that top as of the atom's charge, and a spectrum that is counted from the Fermi level would lie higher.", "If the valence band's top is mainly of the p states of Bi, spin–orbit coupling would raise it, and the energy with it, by tenths of an eV.", "The energies are the calculation's own, with no measured line to set their scale. In the supercell, the DFT code's search for a lower state of the electrons was off. Satellites, vibrations and surfaces are left out.", "The remaining notes are on the crystal's structure and ground state.", "Without spin–orbit coupling, the gap in r²SCAN+rVV10 of a compound of Pb, Bi or Po can be far wider than the real one, as it is in PbTe and Bi₂Te₃.", "With spin–orbit coupling a gap in r²SCAN+rVV10 is usually too narrow, so it needn't be nearer the real one than the gap without."], "structure": {"cell": {"a": 9.001, "b": 6.67, "c": 7.064, "beta": 101.91}, "sites": [["Ca", "4e", 0.0428, 0.2398, 0.3807], ["Ca", "4e", 0.3574, 0.5064, 0.2185], ["Bi", "4e", 0.2821, 0.5113, 0.688], ["F", "4e", 0.0993, 0.0449, 0.6561]], "relaxed_in": "r²SCAN+rVV10", "starting_structure": "a calculated one from the Alexandria database"}, "values": {"binding_energy_from_the_valence_band_top_eV": 154.54, "counted_from": "the valence band's top"}, "ground_state": {"method": "r²SCAN+rVV10", "program": "dft", "energy_above_hull_meV_per_atom": 18, "magnetic_order": "none"}, "notes_on_the_results": {"notes": ["The same calculation in plain r²SCAN gives 155.93 eV. Part of that difference is the core's own, and alike in all of the element's crystals."]}, "run_times": {"this_property": ["HSE06 single point (16 atoms, 24 k-points): 46 s on 16 vCPUs (Intel Xeon).", "r²SCAN DFPT permittivity and Born charges with their ground state (16 atoms, 48 k-points, 384-point k-mesh for the density and further k-points of its own for the field's response): 6.7 min on 16 vCPUs (Intel Xeon).", "pydefect, image-charge correction: 2 s on 4 vCPUs (AMD EPYC).", "HSE06 ΔSCF core-level binding energy from a ground state and a spin-polarised core-hole run (32 atoms, 12 k-points): 23 min on 32 vCPUs (Intel Xeon).", "r²SCAN+rVV10 single point (16 atoms, 24 k-points): 20 s on 4 vCPUs (Intel Xeon).", "r²SCAN single point (16 atoms, 24 k-points): 22 s on 4 vCPUs (Intel Xeon).", "r²SCAN ΔSCF core-level binding energy from a ground state and a spin-polarised core-hole run (32 atoms, 12 k-points): 2.4 min on 16 vCPUs (Intel Xeon).", "Together these used 15 vCPU-hours."]}}